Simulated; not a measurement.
{"formula": "BiZnInS4", "space_group": "Imma", "property": "large polarons", "method": {"name": "r²SCAN, by Fröhlich's model and Feynman's solution of it, from the band masses, the Born charges and the vibrations at Γ", "program": "dft", "known_error": "In our tests on six simple semiconductors and halides, the electrons' coupling lay within 20% of the value that follows from measurements in five (listed by Devreese, arXiv:cond-mat/0004497) and was half of it in CuCl (whose measured phonon we took from memory), and holes, edges of d or f bands and compounds of Pb, Bi or Po weren't tested."}, "notes": ["Spin–orbit coupling is left out. Where an edge is made of the levels of Bi or In, other than s levels, it can change that carrier's mass severalfold, and the other values change with the mass.", "Masses are in electron masses, at the polar phonons' energy from each band edge, and α is the Fröhlich coupling. The model leaves out short-range forces, which can trap a carrier whatever its α.", "Here k is in the reciprocal vectors of the cell that is given."], "caution": "Some of these results are doubtful; see the notes after them.", "values": {"electron_frohlich_coupling": 0.68, "electron_polaron_binding_meV": 24, "electron_polaron_mass_m_e": 0.26, "hole_frohlich_coupling": null, "hole_polaron_binding_meV": null, "hole_polaron_mass_m_e": null, "mean_longitudinal_polar_phonon_meV": 35}, "structure": {"cell": {"a": 7.667, "b": 7.771, "c": 10.941}, "sites": [["Bi", "4c", 0.25, 0.25, 0.25], ["Zn", "4e", 0, 0.25, 0.6277], ["In", "4a", 0, 0, 0], ["S", "8h", 0, 0.0084, 0.7586], ["S", "8i", 0.2382, 0.25, 0.9949]], "relaxed_in": "r²SCAN", "starting_structure": "a calculated one from the Alexandria database"}, "ground_state": {"method": "r²SCAN", "program": "dft", "energy_above_hull_meV_per_atom": 71, "magnetic_order": "none"}, "notes_on_the_results": {"notes": ["ε∞ is 8.01 and ε₀ is 18.4, and 1/ε∞ − 1/ε₀, as a mean over directions, is 0.0703. The longitudinal polar modes that screen most lie between 28 and 40 meV.", "Electrons, at Γ: the conductivity mass is 0.23, and α uses ⟨√m⟩² = 0.24. Summed over the polar modes, α is 0.68, and with a mean phonon of 35 meV the length √(ħ/2mω) is 21.3 Å. The polaron is bound by 24.0 meV, and its mass is 0.26.", "Holes, at the zone-boundary point k = (0, 0, 1): the conductivity mass is 0.77, and α uses ⟨√m⟩² = 0.95. Summed over the polar modes, α is 1.36, and with a mean phonon of 35 meV the length √(ħ/2mω) is 10.7 Å. The polaron is bound by 48.4 meV, and its mass is 1.1. With the band's anisotropy, the coupling is taken to add to the polaron's mass as α = 1.74 would in a round band. By direction and band, the masses run from about 0.35 to 2.1 or more, so one mass stands for them only roughly. None of these numbers for the holes counts as a value, since in r²SCAN another valley at a point near k = (0.27, 0.57, 0), or a flat stretch of the band, lies within 0.05 eV of their edge, and the model leaves that out.", "With so narrow a calculated gap, ε∞ and a light band's mass can be far off, and the polarons' values with them.", "The remaining notes are on the crystal's structure and ground state.", "Spin–orbit coupling narrows the gap in r²SCAN little, if at all. In our tests on such compounds of Pb, Bi or Po, that gap was typically 20 to 30% narrower than HSE06's, which may itself be too wide."]}, "run_times": {"this_property": ["r²SCAN DFPT Γ-point phonons, permittivity and Born charges with their ground state (14 atoms, 48 k-points, 5×5×5 k-mesh for the density and further k-points of its own for the field's response): 96 s on 16 vCPUs (Intel Xeon).", "r²SCAN single point with band energies, 2 runs (14 atoms, 72 k-points, bands at 56 k-points): 10 to 12 s each on 16 vCPUs (Intel Xeon).", "r²SCAN single point with band energies, 2 runs (14 atoms, 72 k-points, bands at 10 k-points): 15 to 19 s each on 4 vCPUs (Intel Xeon).", "Together these used 34 vCPU-minutes."]}}